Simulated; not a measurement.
{"formula": "Ca3Mn2O7", "space_group": "Cmc2_1", "property": "infrared spectrum", "method": {"name": "r²SCAN+U (U = 1.7 eV on Mn), from the harmonic vibrations at Γ and the Born charges, with those charges from Berry phases, and with the electronic permittivity in PBEsol+U (U = 3.9 eV on Mn)", "program": "dft", "known_error": "In our tests of r²SCAN on 200 measured infrared and Raman lines of 41 crystals, half of the frequencies were within 1.6% and nine in ten within 7%, soft ones worst, but no intensity was compared with a measurement; none of those tests was on a magnet."}, "notes": ["By symmetry, the optical modes are 17A2, seen in Raman spectra alone; and 18A1 + 16B1 + 18B2, seen in both Raman and infrared spectra.", "Only a few kinds of bond are examined in naming a mode's motion, so it may also stretch others.", "The lines are at their harmonic, transverse frequencies. Stability away from Γ wasn't calculated. Intensities are areas, averaged over directions and for a mole of the formula as it's written. A relative one has the largest as 100, and is null where symmetry forbids the line. Brackets give the direction of the field that is absorbed. Only the main shares of the kinetic energy are given.", "The remaining notes are on the crystal's structure and ground state.", "In our tests on oxides, the gap in r²SCAN with a U missed measured ones by 0.5 eV on average, and was about as often too wide as too narrow.", "r²SCAN+U can choose the wrong magnetic order, or give one to a crystal that really has none."], "caution": "Some of these results are doubtful; see the notes after them.", "structure": {"cell": {"a": 19.328, "b": 5.244, "c": 5.243}, "sites": [["Ca", "4a", 0, 0.253, 0], ["Ca", "8b", 0.1866, 0.2562, 0.9436], ["Mn", "8b", 0.098, 0.2492, 0.4688], ["O", "4a", 0, 0.1929, 0.46], ["O", "8b", 0.0866, 0.4618, 0.7574], ["O", "8b", 0.108, 0.0373, 0.1822], ["O", "8b", 0.1955, 0.2913, 0.4743]], "relaxed_in": "r²SCAN+U (U = 1.7 eV on Mn)", "starting_structure": "a measured one from the Crystallography Open Database"}, "values": {"infrared_active_lines": 52, "strongest_line_cm-1": 559, "its_intensity_km_per_mol": 1945, "total_intensity_km_per_mol": 17500, "highest_polar_longitudinal_frequency_cm-1": 782, "lines": [{"frequency_cm-1": 123, "symmetry": "A1 (∥ c)", "relative_intensity": 2, "raman_active": true, "kinetic_energy": "Ca 68%, O 31%"}, {"frequency_cm-1": 130, "symmetry": "B1 (∥ a)", "relative_intensity": 0, "raman_active": true, "kinetic_energy": "Ca 46%, Mn 27%, O 27%"}, {"frequency_cm-1": 131, "symmetry": "A2", "relative_intensity": null, "raman_active": true, "kinetic_energy": "Mn 35%, Ca 34%, O 31%"}, {"frequency_cm-1": 134, "symmetry": "B2 (∥ b)", "relative_intensity": 0, "raman_active": true, "kinetic_energy": "O 64%, Ca 35%"}, {"frequency_cm-1": 153, "symmetry": "A1 (∥ c)", "relative_intensity": 3, "raman_active": true, "kinetic_energy": "O 64%, Ca 33%"}, {"frequency_cm-1": 163, "symmetry": "A2", "relative_intensity": null, "raman_active": true, "kinetic_energy": "Ca 90%"}, {"frequency_cm-1": 164, "symmetry": "B2 (∥ b)", "relative_intensity": 0, "raman_active": true, "kinetic_energy": "Ca 83%, O 16%"}, {"frequency_cm-1": 167, "symmetry": "B1 (∥ a)", "relative_intensity": 0, "raman_active": true, "kinetic_energy": "O 79%"}, {"frequency_cm-1": 168, "symmetry": "A1 (∥ c)", "relative_intensity": 11, "raman_active": true, "kinetic_energy": "Ca 62%, O 30%"}, {"frequency_cm-1": 179, "symmetry": "A2", "relative_intensity": null, "raman_active": true, "kinetic_energy": "Ca 56%, O 44%"}, {"frequency_cm-1": 179, "symmetry": "B2 (∥ b)", "relative_intensity": 14, "raman_active": true, "kinetic_energy": "Ca 76%, O 16%"}, {"frequency_cm-1": 189, "symmetry": "B1 (∥ a)", "relative_intensity": 0, "raman_active": true, "kinetic_energy": "Ca 44%, O 42%"}, {"frequency_cm-1": 204, "symmetry": "A2", "relative_intensity": null, "raman_active": true, "kinetic_energy": "Ca 47%, O 45%"}, {"frequency_cm-1": 212, "symmetry": "A1 (∥ c)", "relative_intensity": 16, "raman_active": true, "kinetic_energy": "Ca 69%, O 23%"}, {"frequency_cm-1": 222, "symmetry": "A1 (∥ c)", "relative_intensity": 4, "raman_active": true, "kinetic_energy": "Ca 64%, O 25%"}, {"frequency_cm-1": 224, "symmetry": "B1 (∥ a)", "relative_intensity": 2, "raman_active": true, "kinetic_energy": "Ca 78%, O 19%"}, {"frequency_cm-1": 224, "symmetry": "B2 (∥ b)", "relative_intensity": 10, "raman_active": true, "kinetic_energy": "Ca 72%, O 17%"}, {"frequency_cm-1": 234, "symmetry": "A1 (∥ c)", "relative_intensity": 0, "raman_active": true, "kinetic_energy": "Mn 44%, O 37%, Ca 19%"}, {"frequency_cm-1": 234, "symmetry": "A2", "relative_intensity": null, "raman_active": true, "kinetic_energy": "Ca 64%, Mn 24%"}, {"frequency_cm-1": 234, "symmetry": "B2 (∥ b)", "relative_intensity": 2, "raman_active": true, "kinetic_energy": "Ca 88%"}, {"frequency_cm-1": 240, "symmetry": "B1 (∥ a)", "relative_intensity": 5, "raman_active": true, "kinetic_energy": "Ca 62%, O 20%, Mn 18%"}, {"frequency_cm-1": 247, "symmetry": "A1 (∥ c)", "relative_intensity": 0, "raman_active": true, "kinetic_energy": "Ca 49%, O 46%"}, {"frequency_cm-1": 249, "symmetry": "A2", "relative_intensity": null, "raman_active": true, "kinetic_energy": "Ca 66%, O 22%"}, {"frequency_cm-1": 257, "symmetry": "B2 (∥ b)", "relative_intensity": 0, "raman_active": true, "kinetic_energy": "Ca 65%, O 22%"}, {"frequency_cm-1": 276, "symmetry": "B1 (∥ a)", "relative_intensity": 25, "raman_active": true, "kinetic_energy": "O 47%, Ca 44%"}, {"frequency_cm-1": 285, "symmetry": "A1 (∥ c)", "relative_intensity": 0, "raman_active": true, "kinetic_energy": "O 87%"}, {"frequency_cm-1": 291, "symmetry": "B2 (∥ b)", "relative_intensity": 16, "raman_active": true, "kinetic_energy": "O 82%"}, {"frequency_cm-1": 293, "symmetry": "A2", "relative_intensity": null, "raman_active": true, "kinetic_energy": "Mn 50%, O 31%, Ca 20%"}, {"frequency_cm-1": 302, "symmetry": "A1 (∥ c)", "relative_intensity": 21, "raman_active": true, "kinetic_energy": "O 78%, Mn 18%"}, {"frequency_cm-1": 305, "symmetry": "B1 (∥ a)", "relative_intensity": 0, "raman_active": true, "kinetic_energy": "O 76%, Ca 23%"}, {"frequency_cm-1": 307, "symmetry": "A2", "relative_intensity": null, "raman_active": true, "kinetic_energy": "O 62%, Mn 36%"}, {"frequency_cm-1": 308, "symmetry": "A1 (∥ c)", "relative_intensity": 11, "raman_active": true, "kinetic_energy": "Ca 50%, O 43%"}, {"frequency_cm-1": 309, "symmetry": "B2 (∥ b)", "relative_intensity": 2, "raman_active": true, "kinetic_energy": "O 80%"}, {"frequency_cm-1": 311, "symmetry": "B1 (∥ a)", "relative_intensity": 2, "raman_active": true, "kinetic_energy": "O 51%, Mn 25%, Ca 24%"}, {"frequency_cm-1": 326, "symmetry": "B2 (∥ b)", "relative_intensity": 75, "raman_active": true, "kinetic_energy": "O 71%, Mn 25%"}, {"frequency_cm-1": 339, "symmetry": "A2", "relative_intensity": null, "raman_active": true, "kinetic_energy": "O 82%, Mn 18%"}, {"frequency_cm-1": 341, "symmetry": "A1 (∥ c)", "relative_intensity": 53, "raman_active": true, "kinetic_energy": "O 64%, Mn 25%"}, {"frequency_cm-1": 349, "symmetry": "B2 (∥ b)", "relative_intensity": 46, "raman_active": true, "kinetic_energy": "O 66%, Mn 28%"}, {"frequency_cm-1": 352, "symmetry": "B1 (∥ a)", "relative_intensity": 13, "raman_active": true, "kinetic_energy": "O 49%, Mn 46%"}, {"frequency_cm-1": 356, "symmetry": "A1 (∥ c)", "relative_intensity": 84, "raman_active": true, "kinetic_energy": "O 55%, Mn 30%, Ca 15%"}, {"frequency_cm-1": 365, "symmetry": "B2 (∥ b)", "relative_intensity": 26, "raman_active": true, "kinetic_energy": "Mn 56%, O 38%"}, {"frequency_cm-1": 381, "symmetry": "A2", "relative_intensity": null, "raman_active": true, "kinetic_energy": "O 76%, Mn 17%"}, {"frequency_cm-1": 396, "symmetry": "A2", "relative_intensity": null, "raman_active": true, "kinetic_energy": "O 83%"}, {"frequency_cm-1": 396, "symmetry": "B1 (∥ a)", "relative_intensity": 28, "raman_active": true, "kinetic_energy": "O 62%, Mn 25%"}, {"frequency_cm-1": 406, "symmetry": "B2 (∥ b)", "relative_intensity": 42, "raman_active": true, "kinetic_energy": "O 83%"}, {"frequency_cm-1": 427, "symmetry": "B1 (∥ a)", "relative_intensity": 89, "raman_active": true, "kinetic_energy": "O 63%, Mn 35%", "motion": "stretches Mn–O"}, {"frequency_cm-1": 438, "symmetry": "B2 (∥ b)", "relative_intensity": 1, "raman_active": true, "kinetic_energy": "O 98%"}, {"frequency_cm-1": 447, "symmetry": "A2", "relative_intensity": null, "raman_active": true, "kinetic_energy": "Mn 73%, O 24%"}, {"frequency_cm-1": 448, "symmetry": "A1 (∥ c)", "relative_intensity": 0, "raman_active": true, "kinetic_energy": "O 79%, Mn 19%"}, {"frequency_cm-1": 457, "symmetry": "B1 (∥ a)", "relative_intensity": 2, "raman_active": true, "kinetic_energy": "Mn 52%, O 44%"}, {"frequency_cm-1": 463, "symmetry": "A1 (∥ c)", "relative_intensity": 12, "raman_active": true, "kinetic_energy": "O 53%, Mn 42%"}, {"frequency_cm-1": 465, "symmetry": "B2 (∥ b)", "relative_intensity": 0, "raman_active": true, "kinetic_energy": "Mn 64%, O 27%"}, {"frequency_cm-1": 480, "symmetry": "A2", "relative_intensity": null, "raman_active": true, "kinetic_energy": "O 95%"}, {"frequency_cm-1": 493, "symmetry": "B2 (∥ b)", "relative_intensity": 3, "raman_active": true, "kinetic_energy": "O 97%"}, {"frequency_cm-1": 494, "symmetry": "A1 (∥ c)", "relative_intensity": 7, "raman_active": true, "kinetic_energy": "O 77%, Mn 21%"}, {"frequency_cm-1": 504, "symmetry": "A2", "relative_intensity": null, "raman_active": true, "kinetic_energy": "O 91%", "motion": "stretches Mn–O"}, {"frequency_cm-1": 517, "symmetry": "B1 (∥ a)", "relative_intensity": 68, "raman_active": true, "kinetic_energy": "O 98%", "motion": "stretches Mn–O"}, {"frequency_cm-1": 539, "symmetry": "B2 (∥ b)", "relative_intensity": 0, "raman_active": true, "kinetic_energy": "O 87%", "motion": "stretches Mn–O"}, {"frequency_cm-1": 548, "symmetry": "B1 (∥ a)", "relative_intensity": 0, "raman_active": true, "kinetic_energy": "O 96%", "motion": "stretches Mn–O"}, {"frequency_cm-1": 559, "symmetry": "A1 (∥ c)", "relative_intensity": 100, "raman_active": true, "kinetic_energy": "O 96%", "motion": "stretches Mn–O"}, {"frequency_cm-1": 559, "symmetry": "A2", "relative_intensity": null, "raman_active": true, "kinetic_energy": "O 99%", "motion": "stretches Mn–O"}, {"frequency_cm-1": 563, "symmetry": "A2", "relative_intensity": null, "raman_active": true, "kinetic_energy": "O 98%", "motion": "stretches Mn–O"}, {"frequency_cm-1": 575, "symmetry": "B2 (∥ b)", "relative_intensity": 90, "raman_active": true, "kinetic_energy": "O 97%", "motion": "stretches Mn–O"}, {"frequency_cm-1": 632, "symmetry": "B1 (∥ a)", "relative_intensity": 0, "raman_active": true, "kinetic_energy": "O 100%", "motion": "stretches Mn–O"}, {"frequency_cm-1": 633, "symmetry": "A1 (∥ c)", "relative_intensity": 0, "raman_active": true, "kinetic_energy": "O 85%", "motion": "stretches Mn–O"}, {"frequency_cm-1": 634, "symmetry": "A1 (∥ c)", "relative_intensity": 1, "raman_active": true, "kinetic_energy": "O 96%", "motion": "stretches Mn–O"}, {"frequency_cm-1": 696, "symmetry": "B1 (∥ a)", "relative_intensity": 5, "raman_active": true, "kinetic_energy": "O 94%", "motion": "stretches Mn–O"}, {"frequency_cm-1": 781, "symmetry": "B2 (∥ b)", "relative_intensity": 0, "raman_active": true, "kinetic_energy": "O 100%", "motion": "stretches Mn–O"}, {"frequency_cm-1": 789, "symmetry": "A2", "relative_intensity": null, "raman_active": true, "kinetic_energy": "O 100%", "motion": "stretches Mn–O"}]}, "ground_state": {"method": "r²SCAN+U", "program": "dft", "energy_above_hull_meV_per_atom": 5, "magnetic_order": "antiferromagnetic"}, "notes_on_the_results": {"notes": ["HSE06 gave no electronic permittivity. The response to a field didn't converge with the k-points of our usual mesh, and no finer one was run. So PBEsol stood in for HSE06, with a U of 3.9 eV on Mn. In our tests PBEsol+U's value was 8 to 34% above HSE06's in seven magnets, and 81% in one with a narrow gap, so it doesn't compare well with another crystal's in HSE06.", "The second strongest line, at 575 cm⁻¹, is 90% as strong as the strongest, so a small error could make them change places.", "The Born charges, as means over directions and each element's atoms, are 2.49 for Ca, 5.67 for Mn and −2.69 for O. A line's dipole needn't follow from the mean Born charges, since their principal values run from 2.01 to 3.04 for Ca and from −5.58 to −1.23 for O."]}, "run_times": {"this_property": ["r²SCAN+U finite-difference Γ-point phonons with their ground state (24 atoms, 75 k-points, spin-polarised): 38 min on 16 vCPUs (AMD EPYC).", "r²SCAN+U single point with Berry-phase polarisation, 39 runs (24 atoms, 6×6×6 k-mesh, spin-polarised): 3.0 to 6.2 min each on 16 vCPUs (AMD EPYC), summing to 2.7 h.", "HSE06 single point (24 atoms, 24 k-points, spin-polarised): 53 s on 16 vCPUs (AMD EPYC).", "HSE06 DFPT permittivity and Born charges with their ground state (24 atoms, 24 k-points, spin-polarised): 34 min on 32 vCPUs (AMD EPYC).", "PBEsol+U single point (24 atoms, 36 k-points, spin-polarised): 20 s on 4 vCPUs (AMD EPYC).", "PBEsol+U single point (24 atoms, 144 k-points, spin-polarised): 27 s on 16 vCPUs (AMD EPYC).", "PBEsol+U single point with band energies, 2 runs (24 atoms, 144 k-points, spin-polarised): 36 s (bands at 30 k-points) and 63 s (bands at 92 k-points) on 16 vCPUs (AMD EPYC).", "PBEsol+U DFPT permittivity and Born charges with their ground state (24 atoms, 24 k-points, spin-polarised): 2.1 min on 16 vCPUs (AMD EPYC).", "PBEsol+U DFPT permittivity and Born charges with their ground state (24 atoms, 120 k-points, 800-point k-mesh for the field's response in a reduced basis, spin-polarised): 13 min on 32 vCPUs (AMD EPYC).", "Together these used 80 vCPU-hours."]}}